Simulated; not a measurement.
{"formula": "Cs2KAl3F12", "space_group": "R-3m", "property": "Seebeck coefficient against doping and temperature", "of": {"carriers": "electrons"}, "method": {"name": "Boltzmann equation at a constant relaxation time, on HSE06's bands with spin–orbit coupling, as our own script fitted them to its levels and r²SCAN's", "program": "The DFT code and BoltzTraP2 26.3.1", "known_error": "In our only tests with gaps over 1 eV in r²SCAN, on three oxides and TiCoSb, whose gaps reach 2.2 eV, it fell short of all 14 measured coefficients, typically by a third."}, "notes": ["BoltzTraP2 interpolated the bands from 42 k-points that symmetry leaves distinct, and misses further points near the edges by about 2 meV.", "Each mass is that of one parabolic band with as many electrons and the same conductivity or Seebeck coefficient.", "The values without an axis are for grains of all orientations side by side.", "While one sign of carrier conducts, the coefficient depends on how the relaxation time changes with energy, and not on its length. The second set of values has scattering in proportion to the density of states, which in doped crystals missed measurements by more, nearly always falling short, and sometimes had the wrong sign.", "The highest power factor is sought among the dopings of 10¹⁷ to 10²¹ per cm³ that give the coefficient the carriers' own sign, and leave the Fermi level within 0.5 eV of the gap.", "Doping only moves the Fermi level in the static crystal's bands, which is crude at 10²¹ per cm³. Phonon drag and polarons are left out, and whether the crystal can be so doped or so heated isn't calculated.", "The remaining notes are on the crystal's structure and ground state.", "The gap of a halide in r²SCAN is typically 25 to 35% too narrow, by our tests."], "caution": "Some of these results are doubtful; see the notes after them.", "values": {"net_doping_per_cm3": [1e+18, 1e+19, 1e+20, 1e+21], "seebeck_coefficient_microvolt_per_K": {"300 K": [-402, -212, -68, null], "600 K": [-492, -297, -123, null], "900 K": [-545, -348, -164, null]}, "seebeck_coefficient_with_scattering_by_density_of_states_microvolt_per_K": {"300 K": [-353, -169, -45, null], "600 K": [-445, -251, -88, null], "900 K": [-497, -301, -123, null]}, "seebeck_coefficient_by_axis_microvolt_per_K": {"a": {"300 K": [-402, -212, -68, null], "600 K": [-493, -297, -123, null], "900 K": [-546, -349, -165, null]}, "c": {"300 K": [-402, -212, -68, null], "600 K": [-492, -297, -122, null], "900 K": [-544, -348, -163, null]}}, "conductivity_over_relaxation_time_1e18_per_ohm_m_s": {"300 K": [0.057, 0.56, 5.5, null], "600 K": [0.055, 0.55, 5.4, null], "900 K": [0.054, 0.54, 5.3, null]}, "conductivity_over_relaxation_time_by_axis_1e18_per_ohm_m_s": {"a": {"300 K": [0.059, 0.58, 5.7, null], "600 K": [0.057, 0.57, 5.6, null], "900 K": [0.056, 0.56, 5.5, null]}, "c": {"300 K": [0.052, 0.52, 5.1, null], "600 K": [0.051, 0.51, 5.0, null], "900 K": [0.05, 0.5, 4.9, null]}}, "fermi_level_above_the_conduction_band_bottom_eV": {"300 K": [-0.06, 0.01, 0.15, null], "600 K": [-0.17, -0.04, 0.14, null], "900 K": [-0.3, -0.11, 0.11, null]}, "conductivity_mass_in_electron_masses": {"300 K": [0.5, 0.5, 0.52, null], "600 K": [0.51, 0.51, 0.52, null], "900 K": [0.52, 0.52, 0.53, null]}, "seebeck_mass_in_electron_masses": {"300 K": [0.49, 0.49, 0.5, null], "600 K": [0.5, 0.5, 0.5, null], "900 K": [0.5, 0.5, 0.5, null]}, "highest_power_factor_over_relaxation_time_1e10_W_per_m_K2_s": {"300 K": 2.9, "600 K": 8.2, "900 K": 15}, "doping_at_that_power_factor_per_cm3": {"300 K": 3e+19, "600 K": 8e+19, "900 K": 1e+20}, "seebeck_coefficient_at_that_power_factor_microvolt_per_K": {"300 K": -129, "600 K": -135, "900 K": -138}, "gap_of_these_bands_eV": 9.39}, "structure": {"cell": {"a": 7.07, "c": 18.76}, "sites": [["Cs", "6c", 0, 0, 0.3829], ["K", "3a", 0, 0, 0], ["Al", "9d", 0.5, 0, 0.5], ["F", "18h", 0.1244, 0.8756, 0.1597], ["F", "18h", 0.1541, 0.8459, 0.7402]], "relaxed_in": "r²SCAN", "starting_structure": "a calculated one from the Materials Cloud three-dimensional crystals database, as copied in the data set Massive Atomic Diversity"}, "ground_state": {"method": "r²SCAN", "program": "dft", "energy_above_hull_meV_per_atom": 0, "magnetic_order": "none"}, "notes_on_the_results": {"notes": ["The bands are r²SCAN's, corrected by a fit to HSE06's own levels at 34 k-points. Near the edges the fit misses a point that is left out of it by about 3 meV, on average.", "The bands have a gap of 9.39 eV, against a gap of 8.10 eV in r²SCAN with spin–orbit coupling.", "Within 0.3 eV of their bottom, the conduction bands have minima at Γ (one valley).", "A null Seebeck coefficient at one doping is where the Fermi level would lie over 0.5 eV beyond the gap, which wasn't calculated."]}, "run_times": {"this_property": ["r²SCAN+SOC single point with band energies, 4 runs (18 atoms, 50 k-points): from 7 s (bands at 3 k-points) to 24 s (bands at 47 k-points) on 16 vCPUs (AMD EPYC), summing to 56 s.", "Gaussian-process model of a hybrid's correction to the bands, 3 runs: 1 s each on 4 vCPUs (AMD EPYC), summing to 3 s.", "HSE06+SOC single point with band energies, 2 runs (18 atoms, 16 k-points, light settings): 1.9 min (bands at 12 k-points) and 2.8 min (bands at 18 k-points) on 16 vCPUs (AMD EPYC).", "BoltzTraP2, band interpolation and Boltzmann transport (18 atoms, 15 bands, 42 irreducible k-points): 5 s on 4 vCPUs (AMD EPYC).", "BoltzTraP2, band interpolation and search for valleys (18 atoms, 15 bands, 42 irreducible k-points): 2 s on 4 vCPUs (AMD EPYC).", "Together these used 90 vCPU-minutes."]}}